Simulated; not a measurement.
{"formula": "BaCuScTe2Se", "space_group": "Cmcm", "property": "effective masses", "method": {"name": "r²SCAN+rVV10 without spin–orbit coupling or phonons, as the bare bands' conductivity masses, averaged over each edge's carriers at 300 K", "program": "The DFT code and BoltzTraP2 26.3.1", "known_error": "In our tests against HSE06 with spin–orbit coupling, r²SCAN's mean masses were 8% off for the electrons of 12 semiconductors and 13% off for the holes of nine, which were mostly too light."}, "notes": ["A carrier's mass is the harmonic mean over directions.", "The distance to the next band is the least at one k-point, among the states within 0.1 eV of the edge.", "Spin–orbit coupling on its heavy atoms can change the masses markedly.", "Coordinates of k are in the reciprocal axes of the conventional cell.", "The remaining notes are on the crystal's structure and ground state.", "r²SCAN+rVV10 puts Cu's and Ag's filled d levels too high, so such a compound's gap is typically 0.6 to 1.1 eV too narrow, and can close.", "With spin–orbit coupling a gap in r²SCAN+rVV10 is usually too narrow, so it needn't be nearer the real one than the gap without."], "values": {"electron_mass_mₑ": 0.53, "electron_masses_by_direction_mₑ": {"along a": 0.3, "along b": 0.78, "along c": 0.94}, "electron_density_of_states_mass_mₑ": 0.58, "effective_density_of_conduction_states_at_300_K_per_cm3": 1.1e+19, "conduction_bottom_at": "zone-boundary point k = (0, 1, 0)", "distance_to_the_next_conduction_band_eV": 0.32, "hole_mass_mₑ": 0.46, "hole_masses_by_direction_mₑ": {"along a": 0.24, "along b": 0.74, "along c": 1.0}, "hole_density_of_states_mass_mₑ": 0.52, "effective_density_of_valence_states_at_300_K_per_cm3": 9.3e+18, "valence_top_at": "Γ", "distance_to_the_next_valence_band_eV": 0.08}, "structure": {"cell": {"a": 4.225, "b": 14.522, "c": 10.556}, "sites": [["Ba", "4c", 0, 0.2656, 0.25], ["Cu", "4c", 0, 0.5277, 0.25], ["Sc", "4a", 0, 0, 0], ["Te", "8f", 0, 0.3652, 0.5535], ["Se", "4c", 0, 0.9393, 0.25]], "relaxed_in": "r²SCAN+rVV10", "starting_structure": "a calculated one from the Open Quantum Materials Database"}, "ground_state": {"method": "r²SCAN+rVV10", "program": "dft", "energy_above_hull_meV_per_atom": 4, "magnetic_order": "none"}, "run_times": {"this_property": ["r²SCAN+rVV10 single point with band energies, 6 runs (12 atoms, 96 k-points): from 11 s (bands at 42 k-points) to 27 s (bands at 184 k-points) on 16 vCPUs (AMD EPYC), summing to 2.0 min.", "BoltzTraP2, band interpolation and Boltzmann transport (12 atoms, 6 bands, 509 irreducible k-points): 10 s on 4 vCPUs (Intel Xeon).", "Together these used 32 vCPU-minutes."]}}